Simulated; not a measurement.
{"formula": "Ag3NiPd3O8", "space_group": "C2/m", "property": "plasma frequency and Fermi velocity", "method": {"name": "r²SCAN+U (U = 2.4 eV on Ni)", "program": "The DFT code and BoltzTraP2 26.3.1", "known_error": "In our tests on 28 metals, its plasma frequencies missed the measured ones by 13% in the median and were mostly too high, most of all in the magnets Fe and FeSn, at 1.7 and 2.6 times the measured."}, "notes": ["BoltzTraP2 interpolated the bands from 336 irreducible k-points. The sums over the Fermi surface are at 300 K, without spin–orbit coupling. The plasma frequency is Drude's, unscreened. All electrons are taken to have one mean free path λ, which isn't calculated. Correlations that make electrons heavier are left out.", "These figures depend on the U, and this method can leave a real Mott insulator metallic.", "These are the figures of the magnetic order that is given, and can change much with that order.", "The remaining notes are on the crystal's structure and ground state.", "r²SCAN+U can choose the wrong magnetic order, or give one to a crystal that really has none."], "caution": "The crystal's structure or ground state is in some doubt; see the notes after the results.", "structure": {"cell": {"a": 10.59, "b": 6.074, "c": 6.277, "beta": 113.9}, "sites": [["Ag", "2a", 0, 0, 0], ["Ag", "4e", 0.25, 0.25, 0], ["Ni", "2c", 0, 0, 0.5], ["Pd", "2d", 0, 0.5, 0.5], ["Pd", "4f", 0.25, 0.25, 0.5], ["O", "4i", 0.2138, 0, 0.6918], ["O", "4i", 0.2926, 0, 0.3141], ["O", "8j", 0.0425, 0.2491, 0.3188]], "relaxed_in": "r²SCAN+U (U = 2.4 eV on Ni)", "starting_structure": "a calculated one from the Alexandria database"}, "values": {"plasma_frequency_eV": 2.71, "rms_fermi_velocity_1e5_m_per_s": 3.87, "resistivity_times_mean_free_path_1e-16_ohm_m2": 26.5, "lowest_plasma_frequency_eV": 1.56, "highest_plasma_frequency_eV": 3.43, "resistivity_times_mean_free_path_along_best_axis_1e-16_ohm_m2": 16.9, "resistivity_times_mean_free_path_along_worst_axis_1e-16_ohm_m2": 78.9, "spin_polarisation_of_current_percent": -11}, "ground_state": {"method": "r²SCAN+U", "program": "dft", "energy_above_hull_meV_per_atom": 113, "magnetic_order": "ferromagnetic", "kind_of_order_is_decided_in_this_method": false}, "notes_on_the_results": {"notes": ["The plasma frequency is 3.43 eV along b, 2.79 at 4° from c and 1.56 at 4° from the normal to the bc plane, with a root mean square of 2.71.", "The resistivity times λ is 16.9 × 10⁻¹⁶ Ω m² along b, 24.1 at 3° from c and 78.9 at 3° from the normal to the bc plane, with a harmonic mean of 26.5.", "The mean plasma frequency is 1.81 eV for the majority spin and 2.02 eV for the minority spin, which add in squares. In these sums the two spins have 0.11 and 0.12 states per eV and atom, with root-mean-square velocities of 3.70 and 4.03 × 10⁵ m/s. With one relaxation time, the current's spin polarisation is 11%, in favour of the minority spin.", "The remaining notes are on the crystal's structure and ground state.", "The magnetic order is undecided, since the lowest states are too close to rank with confidence.", "The crystal comes out as a metal with its U, which suits insulators: a U favours moments, and an order of charges or orbitals that would open a gap can be missed."]}, "run_times": {"this_property": ["r²SCAN+U single point with band energies, 3 runs (15 atoms, 480 k-points, spin-polarised): from 37 s (bands at 129 k-points) to 69 s (bands at 336 k-points) on 16 vCPUs (AMD EPYC), summing to 2.9 min.", "BoltzTraP2, band interpolation and Boltzmann transport, 2 runs (15 atoms, 7 bands): 3 s (129 irreducible k-points) and 4 s (336 irreducible k-points) on 4 vCPUs (AMD EPYC).", "Together these used 47 vCPU-minutes."]}}